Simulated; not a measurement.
{"formula": "Na2CuNiF7", "space_group": "Imma", "property": "magnetic ground state among collinear orders", "method": {"name": "r²SCAN+U (U = 2.4 eV on Ni)", "program": "dft", "known_error": "On oxides and halides with a U in our tests, it told rightly whether a magnet has a net moment or is an antiferromagnet in 158 of 184, missed measured ordered moments by 0.3 μB on average, and gave an order to 10 of 11 that really have none. Its competing phases and elements may have used any of our builds. Put on one zero, their energies agreed within 0.13 meV per atom in nine of ten, but about one magnetic run in fifty ended in another state."}, "notes": ["The moments are spins alone, and a site's is that within a sphere whose radius is about 0.4 of its atom's shortest bond.", "A label such as F1 counts that element's sites, in the structure's order."], "caution": "Some of these results are doubtful; see the notes after them.", "values": {"magnetic_order": "ferrimagnetic", "kind_of_order_is_decided_in_this_method": true, "net_moment_μB_per_formula_unit": 0.0, "site_moments_μB": {"Cu": 1.18, "Ni": -1.65, "F1": -0.04, "F2": 0.12, "F3": 0.08}, "list_of_orders": [{"order": "the ground state's order (spins opposed in none of the Ni–Ni pairs at 3.55 Å, all of the Cu–Ni pairs at 3.60 Å and none of the Cu–Cu pairs at 5.05 Å)", "energy_meV_per_magnetic_atom": -78}, {"order": "spins opposed in half of the Ni–Ni pairs at 3.55 Å, 3/4 of the Cu–Ni pairs at 3.60 Å and half of the Cu–Cu pairs at 5.05 Å", "energy_meV_per_magnetic_atom": -58}, {"order": "spins opposed in none of the Ni–Ni pairs at 3.55 Å, half of the Cu–Ni pairs at 3.60 Å and all of the Cu–Cu pairs at 5.05 Å", "energy_meV_per_magnetic_atom": -43}, {"order": "spins opposed in all of the Ni–Ni pairs at 3.55 Å, half of the Cu–Ni pairs at 3.60 Å and all of the Cu–Cu pairs at 5.05 Å", "energy_meV_per_magnetic_atom": -42}, {"order": "parallel spins", "energy_meV_per_magnetic_atom": 0}]}, "structure": {"cell": {"a": 7.107, "b": 10.141, "c": 7.346}, "sites": [["Na", "4a", 0, 0, 0], ["Na", "4c", 0.25, 0.25, 0.25], ["Cu", "4b", 0, 0, 0.5], ["Ni", "4d", 0.25, 0.25, 0.75], ["F", "4e", 0, 0.25, 0.8606], ["F", "8h", 0, 0.0911, 0.2722], ["F", "16j", 0.1974, 0.1155, 0.5654]], "relaxed_in": "r²SCAN+U (U = 2.4 eV on Ni)", "starting_structure": "a guess, made by putting other elements into another crystal's structure, and relaxing or resizing it with learned potentials"}, "ground_state": {"method": "r²SCAN+U", "program": "dft", "energy_above_hull_meV_per_atom": 0}, "notes_on_the_results": {"notes": ["By their coarse meshes of k-points, the list's energies can be several meV off.", "Spins are parallel out to 3.55 Å, and opposed in all of the Cu–Ni pairs at 3.60 Å and in none of the Cu–Cu pairs at 5.07 Å.", "This is the lowest state found from 12 collinear starts. The list's distances and energies, per Cu or Ni atom, are from rougher runs with fewer k-points, on the structure relaxed from parallel spins. With the two compared states relaxed and with the full k-points, this state lies 87 meV per Cu or Ni atom below parallel spins. The list leaves out further states, from −41 up.", "The crystal has moments on Cu, which has no U, and in our tests on such compounds the gap in r²SCAN+U was typically a third of HSE06's."]}}